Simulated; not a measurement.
{"formula": "ScZn2Ge2", "space_group": "Cmcm", "property": "plasma frequency and Fermi velocity", "method": {"name": "r²SCAN", "program": "The DFT code and BoltzTraP2 26.3.1", "known_error": "In our tests on 28 metals, its plasma frequencies missed the measured ones by 13% in the median and were mostly too high, most of all in the magnets Fe and FeSn, at 1.7 and 2.6 times the measured."}, "notes": ["BoltzTraP2 interpolated the bands from 1512 irreducible k-points. The sums over the Fermi surface are at 300 K, without spin–orbit coupling. The plasma frequency is Drude's, unscreened. All electrons are taken to have one mean free path λ, which isn't calculated. Correlations that make electrons heavier are left out."], "values": {"plasma_frequency_eV": 5.04, "rms_fermi_velocity_1e5_m_per_s": 8.02, "resistivity_times_mean_free_path_1e-16_ohm_m2": 16.6, "lowest_plasma_frequency_eV": 4.0, "highest_plasma_frequency_eV": 5.62, "resistivity_times_mean_free_path_along_best_axis_1e-16_ohm_m2": 13.9, "resistivity_times_mean_free_path_along_worst_axis_1e-16_ohm_m2": 23.3}, "structure": {"cell": {"a": 3.881, "b": 21.927, "c": 3.882}, "sites": [["Sc", "4c", 0, 0.1508, 0.25], ["Zn", "4c", 0, 0.5431, 0.25], ["Zn", "4c", 0, 0.9588, 0.25], ["Ge", "4c", 0, 0.3769, 0.25], ["Ge", "4c", 0, 0.7496, 0.25]], "relaxed_in": "r²SCAN", "starting_structure": "a calculated one from the Alexandria database"}, "ground_state": {"method": "r²SCAN", "program": "dft", "energy_above_hull_meV_per_atom": 29, "magnetic_order": "none"}, "notes_on_the_results": {"notes": ["The plasma frequency is 5.62 eV along c, 5.34 along a and 4.00 along b, with a root mean square of 5.04. On their own k-mesh, these sums have 0.25 states per eV and atom at the Fermi level.", "The resistivity times λ is 13.9 × 10⁻¹⁶ Ω m² along c, 15.1 along a and 23.3 along b, with a harmonic mean of 16.6."]}, "run_times": {"this_property": ["r²SCAN single point with band energies, 7 runs (10 atoms, 280 k-points): from 9 s (bands at 96 k-points) to 36 s (bands at 1,512 k-points) on 16 vCPUs (AMD EPYC), summing to 2.1 min.", "BoltzTraP2, band interpolation and Boltzmann transport, 4 runs (10 atoms, 5 bands): from 7 s (96 irreducible k-points) to 18 s (1,512 irreducible k-points) on 4 vCPUs (AMD EPYC), summing to 41 s.", "Together these used 37 vCPU-minutes."]}}